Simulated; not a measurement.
{"formula": "ErHCl", "space_group": "R-3m", "property": "optical response and colour of a metal", "method": {"name": "r²SCAN+rVV10", "program": "our DFT code", "known_error": "In our tests on 21 metals, its reflectance near 633 nm missed the measured one by 4 percentage points in the median, but by 19 to 28 in copper, TiN and AuAl₂, and in an earlier test by 38 in VN."}, "notes": ["The spectrum is that of independent particles, without local fields or spin–orbit coupling. The free electrons' damping isn't calculated, but taken as 0.1 eV. The transitions between bands are smeared by 0.1 eV, and their lifetimes, which would smooth peaks and dips, are left out.", "A reflectance is a flat surface's at normal incidence, and the colour is that of its mirror reflection in daylight. They and ε are means over polarisations. The film is free-standing and has that mean ε, and the sunlight is AM1.5G. The sphere is far smaller than the wavelength, and a value for a range is a mean over photon energy. The dip is the lowest clear local minimum from 390 to 750 nm, and its place is only rough.", "The lowest plasmon is taken as the first energy at which ε₁ rises through zero with an ε₂ under 2, or under 5 if that zero is sharp. The strongest peak of energy loss can lie far higher.", "The remaining notes are on the crystal's structure and ground state.", "Er is calculated as trivalent, with its 4f electrons held in the core, so their moment and levels are left out. Its PAW file is pslibrary's, regenerated with an added f projector that was set by agreement with VASP."], "values": {"unscreened_plasma_energy_of_free_electrons_eV": 1.61, "least_unscreened_plasma_energy_over_polarisations_eV": 0.44, "polarisation_of_plasmon_and_onset": "across c", "lowest_plasmon_eV": 3.87, "interband_onset_eV": 0.43, "width_of_clear_window_above_plasmon_eV": 2.1, "reflectance_percent": {"450 nm": 27, "550 nm": 33, "633 nm": 27, "650 nm": 26}, "permittivity_at_633_nm": {"ε1": 7.7, "ε2": 4.7}, "dip_in_reflectance": {"wavelength_nm": 450, "reflectance_percent": 27}, "interband_ε2": {"0.5 eV": 2.3, "0.75 eV": 5.8, "1 eV": 4.7, "1.25 eV": 4.1, "1.5 eV": 3.8, "2 eV": 5.0, "3 eV": 6.7, "5 eV": 0.6}, "colour_CIELAB": {"L*": 62, "a*": -5, "b*": 4, "C*": 7}, "sunlight_absorbed_by_an_opaque_piece_percent": 72, "daylight_through_a_10_nm_film_percent": 49, "width_of_hyperbolic_range_eV": 0.23, "absorption_of_a_small_sphere_in_water_um2_per_um3": {"400 to 700 nm": 16, "700 to 1350 nm": 6.2}, "mean_interband_ε2_from_800_to_2500_nm": 4.6}, "structure": {"cell": {"a": 3.676, "c": 26.955}, "sites": [["Er", "6c", 0, 0, 0.1172], ["H", "6c", 0, 0, 0.1971], ["Cl", "6c", 0, 0, 0.3885]], "relaxed_in": "r²SCAN+rVV10", "starting_structure": "a measured one from the Crystallography Open Database"}, "ground_state": {"method": "r²SCAN+rVV10", "program": "our DFT code", "energy_above_hull_meV_per_atom": 0, "magnetic_order_without_4f_moments": "none"}, "notes_on_the_results": {"notes": ["The free electrons' plasma energy is 1.61 eV (2.0 across c and 0.4 along c). The plasmon is given for light polarised across c, where the crystal conducts best. That polarisation's ε₁ first rises through zero at 0.47 eV, but with an ε₂ of 5.7 that is too damped to count as a plasmon. The lowest zero that is sharp, or has little loss, is the plasmon at 3.87 eV. By axis, the lowest plasmons are: 3.87 eV (a zero at 0.47 eV is too damped) across c and none under 8 eV (a zero at 0.13 eV is too damped) along c.", "Up to 8 eV, the mean ε₂ of the transitions between bands has local peaks of 5.8 at 0.8 eV, 8.6 at 2.3 eV, 8.8 at 3.2 eV and 4.9 at 7.4 eV. For light polarised across c, the ε₂ of the transitions between bands first reaches 1 at 0.43 eV. It stays under 1 from the plasmon up to 5.97 eV, which is a clear window of 2.10 eV.", "At 633 nm, depending on the polarisation, it reflects 24% across c and 33% along c, a contrast of 10 points by the unrounded values.", "Between 0.5 and 5 eV, a small sphere of it in water absorbs with its most prominent peak at 3.61 eV, where its cross-section for each volume is 208 μm² per μm³ and ε is −3.2 + 1.2i for the polarisation that absorbs most. The sphere's plasmon needs ε₁ near −3.5 and a small ε₂.", "From 3.58 eV to 3.81 eV the crystal is hyperbolic: ε₁ is negative for one polarisation and positive for another, and in both larger in size than ε₂. The loss matters least at 3.72 eV, where ε is −1.4 + 0.45i across c and 2.7 + 2.4i along c. Its lower end is set by the positive ε₁, and just beyond it ε is 2.4 + 2.4i along c. Its upper end is set by the negative ε₁, and just beyond it ε is −0.37 + 0.41i across c.", "Local fields would change ε most for light polarised perpendicular to its layers. The 4f electrons of Er are held in the core, so every transition from or to them is missing."]}, "run_times": {"this_property": ["Our DFT code, r²SCAN+rVV10 single point with independent-particle optics (6 atoms, 722 k-points, 42 empty bands): 16 min on 4 vCPUs (AMD EPYC)."]}}